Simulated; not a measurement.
{"formula": "Li2PbNiO4", "space_group": "Imma", "property": "orbital make-up of the electronic states", "method": {"name": "r²SCAN+U (U = 2.4 eV on Ni), with Löwdin's projections of the states", "program": "our DFT code", "known_error": "In our tests on eleven compounds of Cr to Ni, VASP's U, which acts on other orbitals than our DFT code's, gave the d states 1 to 9 points more of the valence edge, in one made the lowest empty state another band's, and moved the d states' centre up by up to 0.4 eV and the anion's p down by up to 0.6 in the five where those were compared, while another choice of orbitals often changes a share by 10 to 60% of itself."}, "notes": ["Our DFT code projects the states on free atoms' orbitals, made orthogonal by Löwdin's method, and our own script averages over energy, so counts and shares are approximate.", "A shell's centre is the mean energy of the middle 80% of its filled states, over all its element's atoms, and its marks are the means around their 10% and 90% points. Its count includes its share of the bonds, so a formally empty shell has one too.", "What a shell has below the lowest energy that is counted, as in the 2s bands of N, O and F, is left out, so its count can be short.", "Energies are from the valence-band top, and states are counted down to −12 eV, or −17 for Pb 6s. A shell may have gaps between its marks, so its centre is a mean and needn't be a level. Weight in a distant band can pull a mark far out, and the centre too.", "The U lowers the filled states of the shell that it acts on and raises the empty ones, so these figures depend on its size.", "The shares of the highest filled and the lowest empty state are means over any states that are degenerate with them. Those within 0.3 eV can differ, since a flatter band nearby can outweigh that state.", "The rest of the states lies in shells that aren't named, such as most elements' outer s, or in no orbital, as between the atoms. At the lowest empty state it is so large that the named shells are a poor description. Most metals' empty p shells aren't projected on, so their neighbours' counts and shares take in part of that weight.", "These states are calculated without spin–orbit coupling, which would split Pb 6p.", "The remaining notes are on the crystal's structure and ground state.", "In our tests on oxides of divalent Mn or Ni, the gap in r²SCAN with a U was mostly too narrow, by up to 1.8 eV.", "r²SCAN+U can choose the wrong magnetic order, or give one to a crystal that really has none."], "structure": {"cell": {"a": 6.148, "b": 6.377, "c": 8.517}, "sites": [["Li", "4a", 0, 0, 0], ["Li", "4c", 0.25, 0.25, 0.25], ["Pb", "4b", 0, 0, 0.5], ["Ni", "4d", 0.25, 0.25, 0.75], ["O", "8h", 0, 0.0202, 0.748], ["O", "8i", 0.2507, 0.25, 0.9989]], "relaxed_in": "r²SCAN+U (U = 2.4 eV on Ni)", "starting_structure": "a calculated one from the Alexandria database"}, "values": {"filled_shells": {"Pb 6s": {"electrons_per_atom": 0.9, "centre_eV": -7.59, "lower_mark_eV": -8.0, "upper_mark_eV": -5.8}, "Pb 6p": {"electrons_per_atom": 0.9, "centre_eV": -4.23, "lower_mark_eV": -5.2, "upper_mark_eV": -2.3}, "Ni 3d": {"electrons_per_atom": 8.2, "centre_eV": -2.7, "lower_mark_eV": -5.0, "upper_mark_eV": -1.0}, "O 2p": {"electrons_per_atom": 5.1, "centre_eV": -2.62, "lower_mark_eV": -5.2, "upper_mark_eV": -0.9}}, "shares_within_0.3_eV_of_the_valence_band_top_percent": {"O 2p": 77, "Ni 3d": 21, "the rest": 2}, "shares_within_0.3_eV_of_the_conduction_band_bottom_percent": {"O 2p": 41, "Pb 6s": 21, "Ni 3d": 2, "the rest": 36}, "shares_of_the_highest_filled_state_percent": {"O 2p": 78, "Ni 3d": 21, "the rest": 1}, "shares_of_the_lowest_empty_state_percent": {"O 2p": 37, "Pb 6s": 20, "Ni 3d": 3, "the rest": 41}}, "ground_state": {"method": "r²SCAN+U", "program": "our DFT code", "energy_above_hull_meV_per_atom": 20, "magnetic_order": "antiferromagnetic"}, "run_times": {"this_property": ["Our DFT code, r²SCAN+U single point with density of states (32 atoms, 48 k-points, 567-point k-mesh for the density of states, spin-polarised): 2.1 min on 16 vCPUs (Intel Xeon)."]}}